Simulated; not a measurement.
{"formula": "SrSn3", "space_group": "R-3m", "property": "Mössbauer parameters", "of": {"nucleus": "119Sn"}, "method": {"name": "r²SCAN", "program": "dft", "known_error": "In our tests its isomer shifts missed 27 measured ones by 0.12 mm/s on average, and its splittings were typically a quarter off, and too large for tin(II)."}, "notes": ["The parameters are for atoms at rest. Velocities are for the γ ray of 23.87 keV. The splitting has the sign of eQVzz, for the excited level's tabulated quadrupole moment Q of −132 mb (Stone, IAEA, INDC(NDS)-0833, 2021). A site's number counts its element's sites in the structure's order.", "The isomer shift is against CaSnO₃ or SnO₂, from the density at the nucleus by a straight line that is fitted to the measured shifts of 27 sites. How well it ranks similar crystals hasn't been tested.", "Spin–orbit coupling is left out, which can move the gradients at and beside Sn. In our tests it moved some heavy elements' by next to nothing, and Bi's in Bi₂Se₃ by over half.", "Where the asymmetry is near 1, the signs and Vzz's axis say little.", "The remaining notes are on the crystal's structure and ground state.", "r²SCAN puts grey tin, the reference for Sn, about 0.1 eV per atom too far below white tin, the metal (against the real difference in Mehl et al., arXiv:2010.07168). So a metal's formation energy can be about 0.1 eV too high for each Sn atom, as our fit to measured intermetallics also finds, with a wide scatter. That changes its energy above the hull only where elemental Sn is a competing phase."], "values": {"sites": {"Sn1": {"isomer_shift_mm_per_s": 2.44, "quadrupole_splitting_mm_per_s": 0.26, "Vzz_1e21_V_per_m2": -2.76, "asymmetry": 0.93, "Vzz_axis": "at 47° to its shortest bond (to Sn)"}, "Sn2": {"isomer_shift_mm_per_s": 2.59, "quadrupole_splitting_mm_per_s": -1.08, "Vzz_1e21_V_per_m2": 12.6, "asymmetry": 0.44, "Vzz_axis": "at 42° to its shortest bond (to Sn)"}}, "mean_isomer_shift_mm_per_s": 2.52}, "structure": {"cell": {"a": 6.918, "c": 34.377}, "sites": [["Sr", "6c", 0, 0, 0.138], ["Sr", "6c", 0, 0, 0.2969], ["Sn", "18h", 0.1451, 0.8549, 0.4519], ["Sn", "18h", 0.1556, 0.8444, 0.0464]], "relaxed_in": "r²SCAN", "starting_structure": "a calculated one from the Materials Project"}, "ground_state": {"method": "r²SCAN", "program": "dft", "energy_above_hull_meV_per_atom": 63, "magnetic_order": "none"}, "notes_on_the_results": {"notes": ["At Sn1, a coarser mesh of k-points changes the quadrupole splitting by 0.02 mm/s.", "By Löwdin's projections, Sn1's valence shell holds 1.49 s and 2.54 p electrons, of which the p orbital along the axis of Vzz holds 0.87 electrons, and the two across it 0.84 each on average; Sn2's valence shell holds 1.54 s and 2.48 p electrons, of which the p orbital along the axis of Vzz holds 0.70 electrons, and the two across it 0.89 each on average. These counts move charge from anions to cations, so they compare only between sites with like neighbours, and to about 0.03 electron. In our tests an imbalance of under 0.2 electron followed the gradient poorly. In a few test crystals an s electron was worth about +3.6 mm/s of shift, and a p electron −0.4."]}, "run_times": {"this_property": ["r²SCAN single point with electric field gradients, 2 runs (16 atoms): 9 s (196 k-points) and 15 s (500 k-points) on 16 vCPUs (AMD EPYC).", "r²SCAN single point (16 atoms, 196 k-points): 12 s on 16 vCPUs (AMD EPYC).", "Together these used 9.6 vCPU-minutes."]}}